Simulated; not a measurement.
{"material": "amorphous SiO₂/largely crystalline HfO₂ with an oxide layer of 50% Sn and 50% W, at 10.9×10¹⁴ cations/cm²", "family": "thinner and thicker dipole layers between amorphous silica and largely crystalline hafnia", "design": {"dopant": "W", "codopant": "Sn", "share": 50, "cations": 12}, "added_cations_1e14_per_cm2": {"Sn": 5.44, "W": 5.44}, "method": "Learned potentials made this structure. NEP89 quenched the two films, and PET-MAD relaxed them, and then, with every mass set to 25 u, melted the middle of the stack at 5000 K, held it at 3200 K for 4.5 ps, cooled it to 1400 K in 9 ps and then to 100 K, and relaxed it. r²SCAN at 500 eV (PAW, Γ point, dipole correction) then relaxed it for up to 12 steps, towards 0.12 eV/Å. Atoms tagged 0 stayed where the potentials put them, and those tagged 2 moved as one body. The undoped stacks' and crystalline oxides' values were calculated beforehand in the DFT code, with the same PAW files. A threshold shift is the vacuum step of a blank, which is the same stack with a layer of HfO₂, less this stack's. The blank's layer has as many cations as this one. What HSE06 adds to the blank is taken from a blank with eight. No cell was tested for whether bonds still join the silica to the hafnia.", "check_against_measurements": "At this dose the method failed its check. With La, Al and Y, mean shifts from the blank were 0.37 V off, where predicting no shift gives 0.29, though the three came out in the measured order. From the stack with no layer, which wasn't the check's zero, they were 0.20 V off. The measured values were interpolated or scaled from other doses, and the other elements and quantities are unchecked at this one. No measured shift was compared for Sn. No measured shift was compared for W.", "limits": "There is no silicon channel, gate metal or fixed charge, and the layer was put at the interface by hand. The potentials have no explicit long-range electrostatics. PET-MAD's energies favour large dipoles more than r²SCAN's do, so it probably exaggerates differences between layers. The slab's free faces can set its gap. The melt's height is fixed by an assumed volume for each oxide, which the added thickness mostly repeats.", "note": "This is one small glass. Its step scatters from glass to glass by 0.6 to 1.2 V, depending on the layer, so only the mean of many is a prediction. A state's shares are as the DFT code divides it among the atoms, and another division would give other shares.", "zero_of_the_shifts": "The blank only adds HfO₂ to HfO₂, which should shift nothing, yet its vacuum step lies 0.41 ± 0.05 V from that of the stack with no layer, for an unknown cause. So the zero of these shifts is unsure by about that much, and those from the blank were mostly more negative than the measured ones.", "threshold_shift_of_all_cells_V": {"mean": -0.424, "standard_error": 0.084, "cells": 115, "mean_from_the_stack_with_no_layer": -0.031}, "r2SCAN": {"vacuum_step_hafnia_less_silica_eV": -2.145, "slab_gap_eV": 2.185, "highest_filled_state_shares": {"O": 0.96, "Si": 0.04, "Hf": 0.0, "Sn": 0.0, "W": 0.0}, "lowest_empty_state_shares": {"O": 0.41, "Si": 0.0, "Hf": 0.03, "Sn": 0.06, "W": 0.51}, "threshold_shift_V": 0.271, "largest_force_left_eV_per_angstrom": 0.077, "dopants": {"Sn": {"effective_coordination_number": 4.87, "oxygen_bond_angstrom": 2.018, "share_of_its_oxygens_on_Si": 0.11, "share_of_its_oxygens_on_Hf": 0.5}, "W": {"effective_coordination_number": 4.12, "oxygen_bond_angstrom": 1.807, "share_of_its_oxygens_on_Si": 0.0, "share_of_its_oxygens_on_Hf": 0.4}}, "Si_O_Si_bridges": 45, "oxygens_on_one_Si": 6, "O_O_bonds": 0}, "structure_from_the_learned_potentials": {"cell_angstrom": [10.5, 10.5, 32.0], "elements": "O O O O Si O O Si O Si O Si O O O O O Si Si O O Si Si Si O Si O O O Si O O O Si Si O O O Si O Si O O Si O Si O O Si O O O O O Si O O O O O O Si O Si Si O O O Si O O Si O O Hf O O O O O Hf O Hf Hf O O O Hf Hf O Hf Hf O O Hf Hf O O O O O O O O O Hf O O Hf Hf O O O O O O O Hf O O O Hf Hf Hf O Hf Hf O O O Hf O O O Hf O O O Hf O Hf O Hf O O Sn O Sn W O W O O O W O O O O O O O Sn O O O O O W W O Sn O O O O O O W O O O Sn O O Sn", "tags": "111010101100111010101010011111110101000001110000000000011001110011110001112212122212112122222111111122121221212212112121112111222212211221112122111111111111111111111111111111111111111111", "positions_angstrom": [[2.929, 5.993, 11.7], [7.691, 8.356, 9.757], [9.434, 9.255, 17.579], [5.884, 2.443, 5.72], [0.569, 3.812, 12.665], [0.564, 1.267, 5.635], [2.228, 9.401, 14.759], [8.22, 1.629, 8.52], [8.86, 6.063, 9.456], [3.97, 5.36, 10.618], [4.979, 0.571, 7.486], [3.121, 4.092, 7.903], [6.997, 9.219, 12.041], [0.812, 9.471, 9.835], [1.496, 7.826, 12.662], [8.508, 2.124, 5.48], [9.247, 9.982, 11.152], [9.2, 8.319, 6.097], [1.585, 8.227, 9.242], [8.0, 7.351, 5.491], [5.704, 0.514, 10.3], [5.835, 0.018, 8.738], [8.269, 8.667, 11.221], [1.862, 1.843, 8.997], [3.276, 1.653, 5.851], [4.504, 7.778, 9.241], [8.383, 2.128, 10.067], [3.204, 4.99, 9.239], [0.277, 5.501, 12.241], [1.439, 6.586, 11.659], [8.118, 4.59, 11.551], [1.014, 6.933, 10.118], [7.012, 6.582, 7.768], [9.242, 5.676, 10.974], [3.934, 6.487, 6.39], [3.106, 8.376, 9.778], [9.583, 1.3, 7.717], [5.411, 6.386, 5.696], [4.66, 1.943, 6.67], [0.157, 7.94, 5.448], [6.974, 6.236, 6.167], [0.879, 0.172, 12.328], [3.085, 1.985, 10.08], [9.029, 3.298, 10.988], [1.915, 0.639, 7.906], [9.534, 1.0, 6.113], [1.792, 3.168, 8.035], [2.84, 7.321, 5.531], [8.152, 7.243, 8.728], [7.395, 0.229, 8.332], [2.162, 9.77, 5.645], [4.149, 7.168, 7.832], [7.429, 4.682, 5.849], [3.195, 5.057, 6.615], [1.643, 8.293, 6.028], [3.651, 1.939, 12.839], [5.007, 6.577, 10.25], [9.048, 9.944, 5.846], [7.467, 2.858, 7.762], [10.109, 4.284, 10.289], [4.432, 3.95, 11.261], [5.844, 10.394, 11.836], [4.41, 3.12, 7.759], [1.981, 0.748, 6.26], [3.3, 2.763, 11.527], [0.587, 1.46, 10.013], [5.49, 8.958, 8.858], [1.881, 3.486, 11.825], [7.337, 3.072, 6.154], [9.196, 7.953, 7.7], [1.437, 8.235, 7.625], [0.238, 0.08, 10.829], [3.97, 3.424, 22.836], [4.037, 0.726, 22.669], [2.246, 0.596, 26.124], [0.494, 6.995, 26.548], [5.225, 5.671, 20.391], [2.25, 9.843, 24.54], [10.067, 6.653, 18.048], [5.747, 9.85, 24.536], [9.245, 0.598, 26.122], [5.747, 7.323, 24.737], [0.569, 7.35, 21.35], [5.746, 0.6, 26.121], [9.291, 8.545, 20.907], [6.43, 2.083, 15.652], [5.746, 2.073, 24.731], [7.627, 2.234, 20.698], [7.497, 8.437, 25.02], [7.497, 4.555, 26.493], [5.746, 5.85, 26.125], [0.498, 3.183, 25.022], [3.998, 4.554, 26.497], [0.479, 8.724, 22.911], [3.954, 8.899, 13.985], [0.593, 1.951, 20.422], [10.499, 6.556, 15.54], [4.871, 10.246, 14.922], [2.192, 3.312, 20.973], [0.482, 6.005, 22.785], [0.496, 4.553, 26.493], [9.247, 7.318, 24.727], [6.795, 4.357, 17.066], [7.5, 6.997, 26.547], [9.418, 3.022, 21.203], [7.497, 3.187, 25.019], [2.246, 7.316, 24.734], [5.77, 3.072, 21.013], [3.995, 8.435, 25.024], [9.332, 4.594, 22.463], [7.497, 9.805, 26.495], [0.495, 9.802, 26.491], [1.363, 1.465, 18.415], [2.246, 2.066, 24.732], [4.017, 8.662, 22.776], [7.524, 8.707, 22.885], [3.994, 6.996, 26.552], [5.738, 4.654, 22.352], [9.248, 2.069, 24.732], [0.552, 3.525, 22.987], [4.077, 5.936, 22.594], [3.882, 7.302, 21.1], [3.996, 3.186, 25.022], [2.207, 4.736, 22.425], [7.458, 5.876, 22.194], [2.206, 10.095, 22.37], [2.246, 5.846, 26.126], [5.746, 4.601, 24.538], [3.996, 1.746, 26.548], [3.998, 9.804, 26.497], [3.88, 2.153, 21.139], [7.495, 1.747, 26.546], [9.244, 9.846, 24.537], [7.483, 0.603, 21.968], [5.685, 9.956, 22.399], [9.247, 4.595, 24.536], [0.496, 1.744, 26.551], [0.225, 3.976, 19.276], [4.906, 1.64, 14.368], [6.65, 9.542, 18.19], [9.246, 5.849, 26.119], [7.51, 3.488, 22.888], [0.497, 8.432, 25.019], [2.249, 4.595, 24.541], [5.865, 8.443, 20.939], [8.364, 0.327, 18.195], [8.992, 7.258, 11.704], [6.176, 5.337, 18.682], [7.815, 3.074, 16.198], [6.14, 1.081, 12.877], [9.456, 5.105, 18.884], [9.471, 4.344, 17.054], [3.981, 0.237, 17.962], [4.147, 8.221, 19.102], [5.029, 9.771, 18.956], [2.186, 8.608, 21.008], [3.423, 1.858, 15.993], [7.011, 1.575, 18.943], [4.717, 4.138, 14.849], [7.837, 7.266, 16.264], [2.484, 5.738, 15.54], [0.833, 3.781, 14.248], [0.646, 9.274, 13.677], [7.898, 4.186, 19.391], [2.327, 0.831, 20.769], [8.402, 3.707, 14.729], [9.652, 8.934, 14.897], [4.728, 7.079, 14.62], [4.239, 5.64, 15.6], [2.786, 2.23, 17.625], [8.875, 1.658, 16.773], [9.188, 9.977, 22.426], [9.397, 0.927, 19.8], [4.479, 9.555, 12.22], [4.698, 5.84, 17.347], [3.923, 2.701, 18.922], [1.947, 3.786, 17.17], [9.631, 5.912, 20.663], [9.433, 7.813, 16.414], [5.068, 0.32, 20.476], [0.294, 0.653, 22.128], [2.18, 6.136, 20.848], [7.612, 7.428, 20.988], [7.578, 6.707, 19.086], [9.841, 2.792, 12.326], [0.658, 4.729, 15.92]]}, "structure_after_r2SCAN": {"cell_angstrom": [10.5, 10.5, 32.0], "elements": "O O O O Si O O Si O Si O Si O O O O O Si Si O O Si Si Si O Si O O O Si O O O Si Si O O O Si O Si O O Si O Si O O Si O O O O O Si O O O O O O Si O Si Si O O O Si O O Si O O Hf O O O O O Hf O Hf Hf O O O Hf Hf O Hf Hf O O Hf Hf O O O O O O O O O Hf O O Hf Hf O O O O O O O Hf O O O Hf Hf Hf O Hf Hf O O O Hf O O O Hf O O O Hf O Hf O Hf O O Sn O Sn W O W O O O W O O O O O O O Sn O O O O O W W O Sn O O O O O O W O O O Sn O O Sn", "tags": "111010101100111010101010011111110101000001110000000000011001110011110001112212122212112122222111111122121221212212112121112111222212211221112122111111111111111111111111111111111111111111", "positions_angstrom": [[2.928, 5.996, 11.679], [7.823, 8.406, 9.773], [9.869, 9.61, 17.382], [5.884, 2.443, 5.72], [0.658, 3.813, 12.594], [0.564, 1.267, 5.635], [2.619, 9.375, 14.661], [8.22, 1.629, 8.52], [8.783, 6.024, 9.469], [3.971, 5.372, 10.592], [4.979, 0.571, 7.486], [3.121, 4.092, 7.903], [7.103, 9.272, 12.026], [0.811, 9.478, 9.781], [1.377, 7.844, 12.541], [8.508, 2.124, 5.48], [9.445, 9.903, 11.346], [9.2, 8.319, 6.097], [1.595, 8.225, 9.224], [8.0, 7.351, 5.491], [5.729, 0.566, 10.274], [5.835, 0.018, 8.738], [8.383, 8.643, 11.26], [1.862, 1.843, 8.997], [3.276, 1.653, 5.851], [4.505, 7.784, 9.237], [8.404, 2.077, 10.084], [3.189, 5.0, 9.23], [0.318, 5.468, 12.196], [1.434, 6.582, 11.596], [8.113, 4.506, 11.572], [1.018, 6.912, 10.051], [7.012, 6.582, 7.768], [9.19, 5.627, 10.972], [3.934, 6.487, 6.39], [3.111, 8.391, 9.78], [9.583, 1.3, 7.717], [5.411, 6.386, 5.696], [4.66, 1.943, 6.67], [0.157, 7.94, 5.448], [6.974, 6.236, 6.167], [1.185, 0.306, 12.19], [3.122, 1.942, 10.044], [9.054, 3.251, 11.0], [1.915, 0.639, 7.906], [9.534, 1.0, 6.113], [1.792, 3.168, 8.035], [2.84, 7.321, 5.531], [8.152, 7.243, 8.728], [7.395, 0.229, 8.332], [2.162, 9.77, 5.645], [4.149, 7.168, 7.832], [7.429, 4.682, 5.849], [3.195, 5.057, 6.615], [1.643, 8.293, 6.028], [3.829, 1.982, 12.773], [5.013, 6.588, 10.244], [9.048, 9.944, 5.846], [7.467, 2.858, 7.762], [10.089, 4.262, 10.272], [4.482, 3.966, 11.197], [6.003, 10.482, 11.783], [4.41, 3.12, 7.759], [1.981, 0.748, 6.26], [3.379, 2.754, 11.457], [0.578, 1.479, 9.982], [5.522, 8.954, 8.904], [1.946, 3.448, 11.739], [7.337, 3.072, 6.154], [9.196, 7.953, 7.7], [1.437, 8.235, 7.625], [0.34, 0.09, 10.812], [4.445, 3.843, 22.485], [4.524, 1.143, 22.33], [2.726, 1.028, 25.773], [0.974, 7.427, 26.197], [5.682, 6.055, 20.106], [2.73, 10.275, 24.188], [10.517, 7.041, 17.784], [6.227, 10.282, 24.185], [9.725, 1.03, 25.771], [6.227, 7.755, 24.386], [1.038, 7.761, 21.0], [6.226, 1.032, 25.769], [9.753, 8.981, 20.55], [6.81, 2.448, 15.383], [6.226, 2.505, 24.379], [8.1, 2.652, 20.332], [7.978, 8.869, 24.669], [7.977, 4.987, 26.142], [6.226, 6.282, 25.774], [0.978, 3.615, 24.671], [4.478, 4.986, 26.145], [0.947, 9.14, 22.552], [4.448, 9.07, 14.092], [1.049, 2.363, 20.166], [10.771, 6.867, 15.29], [5.269, 10.527, 14.946], [2.669, 3.718, 20.633], [0.954, 6.424, 22.432], [0.976, 4.985, 26.142], [9.727, 7.75, 24.376], [7.183, 4.762, 16.753], [7.98, 7.429, 26.196], [9.872, 3.436, 20.876], [7.977, 3.619, 24.668], [2.726, 7.748, 24.382], [6.234, 3.466, 20.664], [4.475, 8.867, 24.672], [9.786, 5.018, 22.122], [7.977, 10.237, 26.144], [0.975, 10.234, 26.139], [1.724, 1.869, 18.154], [2.727, 2.498, 24.381], [4.5, 9.087, 22.425], [8.007, 9.126, 22.537], [4.474, 7.428, 26.201], [6.2, 5.065, 22.012], [9.728, 2.501, 24.381], [1.021, 3.935, 22.622], [4.536, 6.362, 22.28], [4.346, 7.698, 20.765], [4.476, 3.618, 24.67], [2.683, 5.151, 22.073], [7.899, 6.312, 21.884], [2.699, 10.491, 22.026], [2.726, 6.278, 25.774], [6.226, 5.033, 24.187], [4.476, 2.178, 26.197], [4.478, 10.236, 26.146], [4.356, 2.557, 20.795], [7.975, 2.179, 26.194], [9.724, 10.278, 24.186], [7.964, 1.017, 21.625], [6.163, 10.374, 22.051], [9.727, 5.028, 24.184], [0.976, 2.176, 26.2], [0.715, 4.466, 19.01], [5.218, 1.878, 14.21], [7.115, 10.001, 17.867], [9.726, 6.281, 25.768], [7.978, 3.912, 22.537], [0.977, 8.864, 24.668], [2.729, 5.027, 24.189], [6.355, 8.859, 20.59], [8.841, 0.747, 17.851], [8.97, 7.172, 11.726], [6.595, 5.69, 18.394], [8.197, 3.432, 15.92], [6.391, 1.22, 12.736], [9.89, 5.503, 18.591], [9.86, 4.683, 16.821], [4.372, 0.565, 17.708], [4.665, 8.533, 18.762], [5.489, 10.127, 18.64], [2.664, 9.015, 20.665], [3.66, 2.077, 15.736], [7.527, 2.082, 18.52], [4.953, 4.275, 14.671], [8.159, 7.716, 16.053], [2.8, 6.08, 15.183], [1.045, 3.839, 14.167], [1.057, 9.44, 13.542], [8.318, 4.602, 19.135], [2.792, 1.239, 20.454], [8.75, 4.128, 14.476], [10.004, 9.302, 14.72], [5.247, 7.2, 14.575], [4.535, 5.793, 15.432], [3.147, 2.6, 17.351], [9.328, 2.008, 16.369], [9.654, 10.387, 22.078], [9.833, 1.352, 19.487], [4.651, 9.68, 12.28], [4.933, 5.965, 17.199], [4.362, 3.05, 18.578], [2.39, 4.194, 16.875], [10.015, 6.359, 20.375], [9.78, 8.177, 16.196], [5.558, 0.715, 20.134], [0.756, 1.059, 21.815], [2.648, 6.542, 20.506], [8.094, 7.832, 20.639], [7.986, 7.092, 18.756], [9.926, 2.773, 12.32], [1.017, 5.077, 15.636]]}, "run_times": ["melt and quench of 2 cells with the learned potential PET-MAD, 64 runs (186 atoms): 2,515 to 9,291 s each on 4 vCPUs (AMD EPYC, Intel Xeon).", "r²SCAN relaxation, 127 runs (186 atoms): 167 to 864 s each on 16 vCPUs (AMD EPYC, Intel Xeon).", "HSE06 single point, 4 runs (186 atoms): 613 to 890 s each on 16 vCPUs (AMD EPYC)."]}